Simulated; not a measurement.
{"formula": "Zn3TeSe2", "space_group": "Cc", "property": "relaxed structure and formation energy", "method": {"name": "r²SCAN+rVV10", "program": "dft", "known_error": "On compounds with a large volume per atom in our tests, it missed measured formation enthalpies by 0.06 eV per atom and volumes by 1.7% on average. Its competing phases and elements may have used one too. Put on one zero, their energies agreed within 0.13 meV per atom in nine of ten, but about one magnetic run in fifty ended in another state."}, "notes": ["A learned potential took the relaxation's first steps, and DFT finished it. No distortion of lower symmetry was looked for, except any that an order of spins or orbitals brings, so the crystal may be unstable against one.", "The values with spin–orbit coupling rest on a further run, with no atom moved. All the others leave it out.", "The hull is built from a list of measured and predicted phases of these elements, in the same method. Most of those were relaxed by a learned potential and then loosely by DFT, which in a few left the potential's cell as it was.", "A label such as Zn1 counts that element's sites, in the structure's order.", "The formation energy is relative to hcp Zn, trigonal Te and trigonal Se.", "Our list of phases has no other structure of this formula, so none was compared.", "The gap in r²SCAN+rVV10 is typically 20 to 30% too narrow, by our tests.", "With spin–orbit coupling a gap in r²SCAN+rVV10 is usually too narrow, so it needn't be nearer the real one than the gap without."], "structure": {"cell": {"a": 7.088, "b": 12.278, "c": 7.086, "beta": 109.43}, "sites": [["Zn", "4a", 0, 0.0824, 0], ["Zn", "4a", 0.0215, 0.2409, 0.5016], ["Zn", "4a", 0.0264, 0.4066, 0.0202], ["Te", "4a", 0.3911, 0.0853, 0.1315], ["Se", "4a", 0.39, 0.2541, 0.6326], ["Se", "4a", 0.3912, 0.4172, 0.1319]], "relaxed_in": "r²SCAN+rVV10", "before_relaxation": {"source": "a calculated one from the Alexandria database", "space_group": "Cc", "cell": {"a": 7.206, "b": 12.487, "c": 7.201, "beta": 109.4}, "sites": [["Zn", "4a", 0, 0.0827, 0], ["Zn", "4a", 0.0202, 0.2414, 0.5012], ["Zn", "4a", 0.0257, 0.4072, 0.0192], ["Te", "4a", 0.3904, 0.0852, 0.1311], ["Se", "4a", 0.3892, 0.2536, 0.6318], ["Se", "4a", 0.3905, 0.4173, 0.1313]]}}, "values": {"formation_energy_eV_per_atom": -0.716, "energy_above_hull_meV_per_atom": 14, "cohesive_energy_eV_per_atom": 2.88, "band_gap_eV": 1.73, "gap_is_direct": true, "least_direct_gap_eV": 1.73, "density_g_per_cm3": 5.5, "volume_Å3_per_atom": 24.23, "magnetic_order": "none", "formation_energy_with_spin_orbit_eV_per_atom": -0.712, "band_gap_with_spin_orbit_eV": 1.57, "least_direct_gap_with_spin_orbit_eV": 1.57, "dimensions_of_bonding": 3, "is_polar": true, "nearest_neighbours_Å": {"Zn–Se": 2.44, "Zn–Te": 2.6}, "neighbours": {"Zn1": "3 Se (1 at 2.45 and 2 at 2.46 Å) and 1 Te at 2.61 Å [ZnSe₃Te tetrahedron]", "Zn2": "3 Se (1 at 2.46 and 2 at 2.47 Å) and 1 Te at 2.61 Å [ZnSe₃Te tetrahedron, angles 106 to 113°]", "Zn3": "2 Se at 2.44 Å and 2 Te at 2.60 and 2.62 Å [ZnSe₂Te₂ tetrahedron, angles 104 to 115°]", "Te": "4 Zn (1 at 2.60, 2 at 2.61 and 1 at 2.62 Å)", "Se1": "4 Zn (1 at 2.44, 1 at 2.45 and 2 at 2.47 Å)", "Se2": "4 Zn (1 at 2.44 and 3 at 2.46 Å)"}, "shortest_distances_of_other_pairs_Å": {"Zn–Zn": 3.9}, "lowest_mixture_of_other_formulas": [{"formula": "ZnSe", "space_group": "F-43m", "share_of_atoms": 0.667, "formation_energy_eV_per_atom": -0.828, "structure_is_from": "the Materials Project"}, {"formula": "ZnTe", "space_group": "F-43m", "share_of_atoms": 0.333, "formation_energy_eV_per_atom": -0.534, "structure_is_from": "the Materials Project"}], "energy_above_that_mixture_meV_per_atom": 14}, "notes_on_the_results": {"notes": ["Through their 1 Te and 3 Se, Zn1 and Zn2 each share corners with 12 Zn (Zn–Se/Te–Zn 106 to 112°). Through its 2 Te and 2 Se, Zn3 shares corners with 12 Zn (Zn–Se/Te–Zn 106 to 112°).", "The relaxed crystal is itself among the listed phases, one from Alexandria.", "No moments survive from a start with parallel spins.", "The band gap is direct, at Γ."]}, "run_times": {"relaxation_and_ground_state": ["The learned potential PET-MAD, first guess at the structure, which DFT may not use (12 atoms): 9 s on 4 vCPUs (Intel Xeon).", "r²SCAN+rVV10 single point, 2 runs (12 atoms): 9 s (3×3×3 k-mesh) and 33 s (36 k-points, spin-polarised) on 4 vCPUs.", "r²SCAN+rVV10 single point (12 atoms, 135 k-points): 15 s on 16 vCPUs (Intel Xeon).", "r²SCAN+rVV10 relaxation (12 atoms, 36 k-points, 5 steps): 30 s on 4 vCPUs (Intel Xeon 6975P-C).", "r²SCAN+rVV10 single point with band energies, 2 runs (12 atoms, 36 k-points): 15 s (bands at 5 k-points) and 44 s (bands at 64 k-points) on 4 vCPUs (Intel Xeon 6975P-C).", "r²SCAN+rVV10+SOC single point with band energies (12 atoms, 3×3×3 k-mesh, bands at 9 k-points): 36 s on 4 vCPUs (AMD EPYC 9R45).", "r²SCAN+rVV10+SOC single point with band energies (12 atoms, 3×3×3 k-mesh, with a search for the band edges over many further k-points): 21 s on 16 vCPUs (Intel Xeon).", "Together these used 21 vCPU-minutes."]}}